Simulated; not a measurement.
{"formula": "HfTi5Fe4", "space_group": "P4/mmm", "property": "magnetic ground state among collinear orders", "method": {"name": "r²SCAN", "program": "dft", "known_error": "On metals of V to Ni other than oxides and halides in our tests, it told rightly whether a magnet has a net moment or is an antiferromagnet in 82 of 96, made strong magnets' net moments 14% too large on average, and gave moments to 13 of 22 that have no magnetic order. Its competing phases and elements may have used any of our builds. Put on one zero, their energies agreed within 0.13 meV per atom in nine of ten, but about one magnetic run in fifty ended in another state."}, "notes": ["The values leave out spin–orbit coupling.", "r²SCAN puts the magnetic metals Cr, Fe and Co too low in energy beside many of their compounds, so one that has been made can seem unstable, most of all where that element is among its competing phases."], "caution": "Some of these results are doubtful; see the notes after them.", "structure": {"cell": {"a": 2.962, "c": 15.951}, "sites": [["Hf", "1a", 0, 0, 0], ["Ti", "1d", 0.5, 0.5, 0.5], ["Ti", "2h", 0.5, 0.5, 0.1328], ["Ti", "2h", 0.5, 0.5, 0.3162], ["Fe", "2g", 0, 0, 0.2246], ["Fe", "2g", 0, 0, 0.4083]], "relaxed_in": "r²SCAN", "starting_structure": "a calculated one from the Alexandria database"}, "values": {"magnetic_order": "none", "kind_of_order_is_decided_in_this_method": false, "net_moment_μB_per_formula_unit": 0.0}, "ground_state": {"method": "r²SCAN", "program": "dft", "energy_above_hull_meV_per_atom": 50}, "notes_on_the_results": {"notes": ["The magnetic order is undecided, since the lowest states are too close to rank with confidence. One of them has a net moment of 1.2 μB per formula unit, and the values are for another.", "This is the lowest state found from 16 collinear starts. With the two compared states relaxed and with the full k-points, the best magnetic state is ferrimagnetic, with moments of up to 1.7 μB, and lies 3.4 meV per Fe higher."]}}